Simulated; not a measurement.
{"formula": "MnCoZn4", "space_group": "C2/m", "property": "orbital make-up of the electronic states", "method": {"name": "r²SCAN, with Löwdin's projections of the states", "program": "our DFT code", "known_error": "In our tests on 61 crystals, our DFT code and VASP agreed within 0.05 eV on a centre and 1 point on a share nine times in ten, but another choice of orbitals often changes a share by 10 to 60% of itself, and typically moves a centre by 0.1 eV, or by 0.3 for an early metal's d and 0.7 for a metal's p."}, "notes": ["Our DFT code projects the states on free atoms' orbitals, made orthogonal by Löwdin's method, and our own script averages over energy, so counts and shares are approximate.", "A shell's centre is the mean energy of the middle 80% of its filled states, over all its element's atoms, and its marks are the means around their 10% and 90% points. Its count includes its share of the bonds, so a formally empty shell has one too.", "In our tests against measurement (in arXiv:1505.05245 and arXiv:2007.11150), r²SCAN put the d states of Zn and Cd 1.6 to 3.2 eV too high.", "Energies are from the Fermi level, and states are counted down to −12 eV, or −17 for Zn 3d. A shell may have gaps between its marks, so its centre is a mean and needn't be a level. Weight in a distant band can pull a mark far out, and the centre too.", "Densities of states are of both spins, and are converged to about 5%, except beside narrow peaks and in dips. Those at the Fermi level are averaged over about 0.1 eV, so beside a steep edge they take in its tail.", "The remaining notes are on the crystal's structure and ground state.", "r²SCAN puts the magnetic metals Cr, Fe and Co too low in energy beside many of their compounds, so one that has been made can seem unstable, most of all where that element is among its competing phases.", "r²SCAN can give a metal moments that are too large, or that the real one lacks, and can choose the wrong order."], "caution": "Some of these results are doubtful; see the notes after them.", "values": {"filled_shells": {"Mn 3d": {"electrons_per_atom": 5.8, "centre_eV": -3.1, "lower_mark_eV": -4.8, "upper_mark_eV": -1.3}, "Co 3d": {"electrons_per_atom": 8.0, "centre_eV": -2.11, "lower_mark_eV": -3.8, "upper_mark_eV": -0.7}, "Zn 3d": {"electrons_per_atom": 10.0, "centre_eV": -7.81, "lower_mark_eV": -8.4, "upper_mark_eV": -7.1}}, "states_at_the_fermi_level_per_eV_per_atom": 0.32, "mean_states_per_eV_per_atom_in_ranges_from_the_fermi_level": {"−1.5 to 0 eV": 0.56, "−0.3 to 0 eV": 0.31, "0 to 0.3 eV": 0.34, "0 to 1.5 eV": 0.44}, "shares_at_the_fermi_level_percent": {"Co 3d": 37, "Mn 3d": 21, "Zn 3d": 1, "the rest": 41}, "states_at_the_fermi_level_per_eV_per_atom_of_its_element": {"Mn 3d": 0.39, "Co 3d": 0.71, "Zn 3d": 0.007}}, "structure": {"cell": {"a": 8.955, "b": 4.192, "c": 5.246, "beta": 125.93}, "sites": [["Mn", "2a", 0, 0, 0], ["Co", "2c", 0, 0, 0.5], ["Zn", "4i", 0.3305, 0, 0.0609], ["Zn", "4i", 0.3361, 0, 0.5626]], "relaxed_in": "r²SCAN", "starting_structure": "a calculated one from the Alexandria database"}, "ground_state": {"method": "r²SCAN", "program": "our DFT code", "energy_above_hull_meV_per_atom": 51, "magnetic_order": "antiferromagnetic"}, "notes_on_the_results": {"notes": ["Within 1.5 eV of the Fermi level the density of states, per eV and atom and averaged over about 0.1 eV, is highest (0.82) at −1.25 eV. Within 1.5 eV of the Fermi level it is lowest (0.29) at −0.15 eV.", "The rest of the states lies in shells that aren't named, such as most elements' outer s, or in no orbital, as between the atoms. At the Fermi level it is so large that the named shells are a poor description. Most metals' empty p shells aren't projected on, so their neighbours' counts and shares take in part of that weight.", "The remaining notes are on the crystal's structure and ground state.", "In its magnetic order, a distortion strains the crystal by up to 0.7%, which is averaged out in the structure that is given."]}, "run_times": {"this_property": ["Our DFT code, r²SCAN single point with density of states (12 atoms, 360 k-points, 2,304-point k-mesh for the density of states, spin-polarised): 3.0 min on 16 vCPUs (Intel Xeon)."]}}